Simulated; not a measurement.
{"step": "Sc(C2H5)Cp2* → Sc(C2H4)Cp2* + H*", "abbreviations": {"Cp": "cyclopentadienyl, C5H5"}, "face": "Al₃Sc(111)", "about": "Part of a network of reactions for the thermal atomic layer deposition of Al3Sc on itself. The slab was cut from the crystal at rev-vdW-DF2's lattice (a = 4.094 Å), and is 7.3 Å thick, with its lowest 50% of atoms held and Al and Sc outermost. In rev-vdW-DF2 it had the lowest surface energy of 9 endings of 5 low-index faces that aren't polar, each in its smallest cell, at chemical potentials midway between those of the film's equilibria with its two neighbouring solids. In rev-vdW-DF2's tests of this slab with Cl, CO and an adatom, a finer k-mesh than the energies' moved an energy of adsorption by up to 0.03 eV (2.3%), a wider cell (where the site was the same) by 0.04 eV (2.8%), and more held layers by 0.11 eV (7.6%), where the percentages are of those energies' mean size.", "method": "Plane-wave PAW DFT in our DFT code. rev-vdW-DF2 made the structures and vibrations, from starts that learned potentials proposed, and r²SCAN+rVV10, optB88-vdW and RPBE are single points on those structures. optB88-vdW is close kin to rev-vdW-DF2, so their agreement shows little, and RPBE has no dispersion, so it binds large fragments too weakly. A star marks what is adsorbed. Each fragment is alone in its cell on a clean face, where a film that grows is crowded and rough. Energies are electronic, with no zero-point energy unless they say so. The slab is Al84Sc28, with its lowest 56 atoms held, in a cell of 2.03 nm² by 27.5 Å, with a dipole correction. Its k-mesh is 2×2 shifted for structures and 2×2 shifted for energies, which are extrapolated from a Gaussian smearing of 0.2 eV. Each energy had a search for lower electronic states. rev-vdW-DF2's also tested for a magnet, and the other methods have spin only where it found one. Wavenumbers are with the slab held still, so by the reduced mass the stretch of a bond to one of its atoms is too low, by up to about half where that atom is much the lighter. Reactants and products are each at their lowest found, and apart, from runs that aren't among those timed here. Atoms count as bonded within 1.22 times the sum of their covalent radii plus 0.1 Å, and hollows of different stacking aren't told apart.", "search": "The learned potential PET-MAD began 18 scans and 40 guesses with the bonds half made, and refined the lowest, which it also tried at 24 other places. Another learned potential climbed from 32 copies of the lowest tops. DFT tried 4 of the lowest paths, and a lower one may exist. Moves between sites and conformers are taken to be faster than the step. One calculator jumped between all these structures, which is the likely cause of any warning on its trajectory's energy.", "known_errors": ["Against 15 barriers of small molecules on Ru, Rh, Ir and NiAl, derived from measurements (three are those of functionals that match molecular beams, one of them RPBE), the mean absolute error was 0.41 eV (46% of the mean size) in rev-vdW-DF2, 0.50 (55%) in r²SCAN+rVV10, 0.35 (39%) in optB88-vdW and 0.16 (18%) in RPBE. On average rev-vdW-DF2 put the 7 from the gas 0.56 eV (77%) too low, the 5 splittings on the surface 0.29 eV (31%) too low and the 3 recombinations 0.28 eV (22%) too high. In rev-vdW-DF2, 29 differences between them of over 0.2 eV (0.87 on average) were 58% off, and 86% had the right sign. So rev-vdW-DF2 missed our pass mark (0.2 eV and 25%, with differences under 50% off and 85% right in sign). RPBE met it. Trends between faces are barely tested. No measured case had a halogen, a precursor or a large ligand, or was on Mo or a silicide.", "In all 26 whole reactions that were checked against tabulated enthalpies (of metal halides, carbonyls and RuO₄), all four methods put the way from the gaseous precursor to the film too far uphill, by a mean 1.6 to 1.9 eV a molecule (47% to 57% of the mean size). Their spread doesn't show this error, and how it's shared among the steps is unknown.", "A random 162 steps were searched again on PET-MAD alone, about three times as hard and from another seed. In rev-vdW-DF2 its top was over 0.1 eV lower (about 14% of a typical barrier) in 24, and that much higher in 11. Only 10 of the lower ones were converged saddles that lead to the products, and those were at most 0.5 eV lower.", "As a test of the program alone, VASP made r²SCAN+rVV10 single points on the same structures for 1099 steps of smaller fragments without spin. Its barriers differed from our DFT code's by a mean 0.004 eV (0.6% of their mean size), and by at most 0.03."], "outcome": "The top is a saddle that was converged on DFT's forces, with a negative curvature along its mode. DFT relaxations from its two sides gave the structures before and after it. Those could stop at 0.05 eV/Å, so either may be a shelf and no true minimum.", "top_above_the_reactants_eV": {"rev-vdW-DF2": 0.92, "r²SCAN+rVV10": 0.94, "optB88-vdW": 0.93, "RPBE": 0.58, "range": "0.36 eV, 43% of their mean size (0.02 eV without RPBE)"}, "reaction_energy_eV": {"rev-vdW-DF2": -0.07, "r²SCAN+rVV10": -0.15, "optB88-vdW": -0.08, "RPBE": -0.53, "range": "0.46 eV, 222% of their mean size (0.08 eV without RPBE)", "signs": "agree"}, "rates": {"about": "By transition-state theory, at kT/h over the highest in free energy of the top and the two sides, with no tunnelling, diffusion or count of equivalent paths. Where two fragments meet, a constant is per site, and is to be multiplied by both coverages. The adsorbate's atoms vibrate harmonically on a rigid slab, with imaginary modes and those under 50 cm⁻¹ raised to that, which understates the entropy of what is loosely bound.", "°C": [200, 300, 400], "forward": {"rev-vdW-DF2_zero_point_change_to_the_top_eV": -0.16, "rev-vdW-DF2_prefactor_over_the_top_at_300_°C_per_s": "5.8e+13", "log10_rate_constant_per_s": {"rev-vdW-DF2": [5.6, 7.1, 8.1], "r²SCAN+rVV10": [5.3, 6.9, 8.0], "optB88-vdW": [5.5, 7.0, 8.1], "RPBE": [9.2, 10.1, 10.7], "range": [3.9, 3.2, 2.7], "range_without_RPBE": [0.3, 0.2, 0.1]}}, "backward": {"rev-vdW-DF2_zero_point_change_to_the_top_eV": -0.03, "rev-vdW-DF2_prefactor_over_the_top_at_300_°C_per_s": "2.6e+13", "log10_rate_constant_per_s": {"rev-vdW-DF2": [3.0, 4.9, 6.2], "r²SCAN+rVV10": [1.9, 4.0, 5.5], "optB88-vdW": [2.8, 4.7, 6.1], "RPBE": [1.8, 3.9, 5.4], "range": [1.2, 1.0, 0.8], "range_without_RPBE": [1.1, 0.9, 0.7]}}}, "in_rev-vdW-DF2": {"apart": {"Sc(C2H5)Cp2*": "Sc to 2 Al and 1 Sc; C to 1 Al; C to 1 Sc (×2); H to 1 Sc", "Sc(C2H4)Cp2*": "C to 1 Al and 1 Sc; C to 1 Sc", "H*": "H to 2 Al and 1 Sc"}, "along_the_path": {"before": {"eV_against_the_top_on_the_structures_mesh": -0.48, "parting_C5–H8_Å": 1.14, "bonded": "C to 1 Sc (×2); H to 1 Sc"}, "top": {"eV_against_the_top_on_the_structures_mesh": 0.0, "parting_C5–H8_Å": 1.7, "bonded": "C to 1 Sc (×2); H to 1 Al and 1 Sc"}, "after": {"eV_against_the_top_on_the_structures_mesh": -0.16, "parting_C5–H8_Å": 2.44, "bonded": "Sc to 1 Al; C to 1 Sc; H to 2 Al and 1 Sc"}}, "at_the_top": {"bonds_to_the_slab_Å": {"C2–Sc(s)": [2.62], "C5–Sc(s)": [2.67], "H8–Sc(s)": [2.0], "H8–Al(s)": [2.02]}, "own_bonds_Å": {"Sc1–C2": 2.48, "Sc1–H3": 2.23, "C2–C5": 1.41, "Sc1–C9": 2.47, "Sc1–C11": 2.46, "C9–C11": 1.42, "Sc1–C13": 2.46, "C11–C13": 1.42, "Sc1–C15": 2.48, "C13–C15": 1.42, "Sc1–C17": 2.48, "C9–C17": 1.42, "C15–C17": 1.42, "Sc1–C19": 2.48, "Sc1–C21": 2.47, "C19–C21": 1.42, "Sc1–C23": 2.46, "C21–C23": 1.42, "Sc1–C25": 2.46, "C23–C25": 1.42, "Sc1–C27": 2.47, "C19–C27": 1.42, "C25–C27": 1.42}, "bader_charge_e": -0.46, "bader_charges_e": {"Sc1": 1.66, "C2": -0.35, "C5": -0.1, "C9": -0.15, "C11": -0.15, "C13": -0.14, "C15": -0.16, "C17": -0.17, "C19": -0.15, "C21": -0.15, "C23": -0.14, "C25": -0.15, "C27": -0.17}, "work_function_eV": {"clean": 4.43, "with_it": 3.74}, "d_band_centre_of_the_bonded_atoms_when_clean_eV": 1.96, "largest_move_of_a_slab_atom_Å": 0.2, "wavenumbers_cm-1": "735i 20 27 47 53 54 63 79 104 130 144 163 193 234 239 253 259 306 321 337 396 457 596 599 603 606 672 713 771 774 777 781 783 799 830 831 832 834 872 877 881 883 886 1002 1005 1007 1010 1019 1031 1045 1049 1051 1056 1123 1125 1197 1204 1245 1247 1271 1347 1355 1358 1359 1363 1423 1425 1428 1429 1437 2556 3025 3076 3078 3086 3101 3109 3110 3126 3130 3137 3142 3150 3155", "structure_Å": "Sc1 0.00 0.00 3.79; C2 -0.63 -2.08 2.59; H3 -0.49 -1.16 1.95; H4 -1.68 -2.34 2.77; C5 0.32 -3.11 2.51; H6 0.08 -4.06 3.00; H7 1.38 -2.88 2.46; H8 0.34 -3.99 1.05; C9 1.95 -1.21 4.71; H10 1.91 -2.29 4.83; C11 1.56 -0.24 5.67; H12 1.18 -0.45 6.66; C13 1.80 1.04 5.11; H14 1.62 1.99 5.60; C15 2.32 0.87 3.81; H16 2.61 1.66 3.11; C17 2.41 -0.52 3.55; H18 2.80 -0.98 2.64; C19 -2.45 0.29 3.60; H20 -2.99 -0.16 2.77; C21 -2.20 -0.30 4.86; H22 -2.51 -1.30 5.17; C23 -1.48 0.63 5.65; H24 -1.15 0.48 6.67; C25 -1.28 1.80 4.87; H26 -0.77 2.71 5.19; C27 -1.89 1.59 3.60; H28 -1.91 2.30 2.78; Sc(s) -0.31 -2.41 0.01; Al(s) 1.96 -4.25 -0.14"}}, "notes": ["Whatever has over nine atoms other than H is in a wider cell than the rest. Each energy is taken against its own cell's clean slab."], "run_times": ["a search for a fragment's poses with the learned potential PET-MAD (140 atoms): 1,453 s on 16 vCPUs (AMD EPYC).", "a search for a step's saddles with the learned potential PET-MAD (140 atoms): 4,753 s on 16 vCPUs (AMD EPYC).", "rev-vdW-DF2 search for a saddle and its ends in our DFT code, with the learned potential PET-MAD choosing the steps, 2 runs (140 atoms): 767 to 10,140 s each on 16 vCPUs (AMD EPYC).", "rev-vdW-DF2 relaxation of a slab in our DFT code (112 atoms): 53 s on 16 vCPUs (AMD EPYC).", "rev-vdW-DF2 single point on a slab in our DFT code, with a search for lower electronic states, 3 runs (112 to 140 atoms): 47 to 405 s each on 16 vCPUs (AMD EPYC, Intel Xeon).", "r²SCAN+rVV10 single point on a slab in our DFT code, with a search for lower electronic states, 2 runs (112 to 140 atoms): 153 to 233 s each on 16 vCPUs (AMD EPYC, Intel Xeon).", "optB88-vdW single point on a slab in our DFT code, with a search for lower electronic states, 2 runs (112 to 140 atoms): 37 to 159 s each on 16 vCPUs (AMD EPYC, Intel Xeon).", "RPBE single point on a slab in our DFT code, with a search for lower electronic states, 2 runs (112 to 140 atoms): 37 to 53 s each on 16 vCPUs (AMD EPYC, Intel Xeon).", "searches for saddles and their ends with a learned potential, and not DFT (140 atoms): 31 s on one shared H100.", "rev-vdW-DF2 force constants of an adsorbate by finite differences in our DFT code, 5 runs (140 atoms): 723 to 2,461 s each on 16 vCPUs (AMD EPYC, Intel Xeon)."]}